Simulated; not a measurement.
{"formula": "HgC3NH4Cl2", "space_group": "P-1", "property": "electric field gradients and quadrupole couplings", "method": {"name": "r²SCAN+rVV10", "program": "dft", "known_error": "These runs use's own PAW data, which differ from the ground state's."}, "notes": ["The gradients are for atoms at rest. Vzz is the tensor's principal value of largest size. A coupling is the size of eQVzz/h, for the isotope's tabulated quadrupole moment Q (Stone, IAEA, INDC(NDS)-0833, 2021). A site's number counts its element's sites in the structure's order.", "Spin–orbit coupling is left out, which can move the gradients at and beside Hg. In our tests it moved some heavy elements' by next to nothing, and Bi's in Bi₂Se₃ by over half.", "We haven't compared a gradient at Hg with measurement, so the known error doesn't cover it.", "Our tests had no ²H, and no ¹⁴N in a molecule. Where water or a CH₃, NH₃ or NH₄ group turns, a measured coupling is an average, and can be far smaller.", "The remaining notes are on the crystal's structure and ground state.", "In a crystal of molecules, the gap in r²SCAN+rVV10 was typically 35 to 45% narrower than by G₀W₀ in our tests."], "values": {"sites": {"N": {"Vzz_1e21_V_per_m2": -8.13, "asymmetry": 0.46, "isotope": "14N", "quadrupole_coupling_size_MHz": 4.02, "highest_NQR_line_MHz": 3.48}, "H1": {"Vzz_1e21_V_per_m2": 2.65, "asymmetry": 0.04, "isotope": "2H", "quadrupole_coupling_size_MHz": 0.183, "highest_NQR_line_MHz": 0.139}, "H2": {"Vzz_1e21_V_per_m2": 2.62, "asymmetry": 0.09, "isotope": "2H", "quadrupole_coupling_size_MHz": 0.181, "highest_NQR_line_MHz": 0.14}, "H3": {"Vzz_1e21_V_per_m2": 2.66, "asymmetry": 0.05, "isotope": "2H", "quadrupole_coupling_size_MHz": 0.184, "highest_NQR_line_MHz": 0.14}, "H4": {"Vzz_1e21_V_per_m2": 2.62, "asymmetry": 0.04, "isotope": "2H", "quadrupole_coupling_size_MHz": 0.181, "highest_NQR_line_MHz": 0.138}, "Hg": {"Vzz_1e21_V_per_m2": -42.3, "asymmetry": 0.44, "Vzz_axis": "towards a neighbouring Cl", "isotope": "201Hg", "quadrupole_coupling_size_MHz": 396, "highest_NQR_line_MHz": 204}, "C1": {"Vzz_1e21_V_per_m2": 3.22, "asymmetry": 0.65}, "C2": {"Vzz_1e21_V_per_m2": 3.26, "asymmetry": 0.63}, "C3": {"Vzz_1e21_V_per_m2": 1.08, "asymmetry": 0.43}, "Cl1": {"Vzz_1e21_V_per_m2": 18.2, "asymmetry": 0.13, "isotope": "35Cl", "quadrupole_coupling_size_MHz": 35.9, "highest_NQR_line_MHz": 18.0}, "Cl2": {"Vzz_1e21_V_per_m2": 18.4, "asymmetry": 0.36, "isotope": "35Cl", "quadrupole_coupling_size_MHz": 36.4, "highest_NQR_line_MHz": 18.6}}}, "structure": {"cell": {"a": 3.843, "b": 8.017, "c": 9.953, "alpha": 80.62, "beta": 86.34, "gamma": 80.18}, "sites": [["N", "2i", 0.0171, 0.3779, 0.1152], ["H", "2i", 0.083, 0.4111, 0.6765], ["H", "2i", 0.1038, 0.7868, 0.0079], ["H", "2i", 0.2535, 0.6991, 0.2443], ["H", "2i", 0.3492, 0.4768, 0.3091], ["Hg", "2i", 0.1337, 0.1245, 0.3101], ["C", "2i", 0.0565, 0.6579, 0.0048], ["C", "2i", 0.0751, 0.5363, 0.123], ["C", "2i", 0.1547, 0.5779, 0.2567], ["Cl", "2i", 0.3009, 0.7816, 0.5259], ["Cl", "2i", 0.3963, 0.0161, 0.819]], "relaxed_in": "r²SCAN+rVV10", "starting_structure": "a measured one from the Crystallography Open Database"}, "ground_state": {"method": "r²SCAN+rVV10", "program": "dft", "energy_above_hull_meV_per_atom": 227, "magnetic_order": "none"}, "run_times": {"this_property": ["r²SCAN+rVV10 single point with electric field gradients (22 atoms, 144 k-points): 44 s on 4 vCPUs (Intel Xeon)."]}}